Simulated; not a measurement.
{"title": "On LiF(100), B(CH₃)₃ hands one CH₃ to one Li atom, and leaves with one of the surface's halogen atoms", "sort": "barrier of a ligand exchange", "process": "A model of a step in thermal atomic layer etching. Materials and reagents are varied systematically, so this pair needn't be a known or workable etch.", "equation": "F* + B(CH₃)₃ → CH₃* + BF(CH₃)₂", "notation": "A star marks what is bound to the surface. Each gas is the one written molecule, though some would condense or form dimers, as those of Al and Ga do strongly.", "surface": "LiF(100). The reacting atom is one of the top Li atoms, chosen for its low coordination. It starts with 5 F as neighbours, of which no F is terminal. Only paths that hand the ligand to that atom were searched.", "series": [{"series": "On fluorides and fluorinated surfaces, B(CH₃)₃ hands one CH₃ to a metal atom, and leaves with one of the surface's halogen atoms", "what_changes": "the surface", "here": "LiF(100)"}, {"series": "On LiF(100), a reagent hands one CH₃ to one Li atom, and leaves with one of the surface's halogen atoms", "what_changes": "the reagent", "here": "B(CH₃)₃"}, {"series": "On LiF(100), M(CH₃)₃ hands one CH₃ to one Li atom, and leaves with one of the surface's halogen atoms", "what_changes": "the central atom M", "here": "B"}, {"series": "On LiF(100), BL₃ hands one L to one Li atom, and leaves with one of the surface's halogen atoms", "what_changes": "the ligand L", "here": "CH₃"}], "method": {"slab": "The slab was cut from the crystal, at r²SCAN+rVV10's lattice, as a stoichiometric and nonpolar one whose ending the learned potential PET-MAD chose. Both its sides were relaxed in r²SCAN+rVV10 before its lowest atoms were held. For this record DFT relaxed all but the 60 held atoms of the slab's 150 (Li₇₅F₇₅), in a periodic cell of 11.58 by 11.58 Å at 118° (1.18 nm²) that is 25 Å high.", "dft": "Plane-wave PAW DFT, with a cutoff of 570 eV (around which the plane waves fade out), the Γ point alone, Gaussian smearing of 0.02 eV and a dipole correction. Each gas is one molecule in a box, at the same cutoff. Structures were converged on r²SCAN+rVV10's own forces, to 0.03 eV/Å unless a doubt says otherwise, by our optimiser, in which a learned potential only chooses the next point. Each energy is then a single point with a search for lower electronic states, magnetic ones included. The values in HSE06-D3(BJ), rev-vdW-DF2, RPBE and ωB97M-V are such single points on r²SCAN+rVV10's structures, and not those methods' own minima or saddles. RPBE has no dispersion term, so can put a state that dispersion binds, as it does a large adsorbed molecule, far too high.", "search": "Paths were searched with the potential PET-MAD (PET-MAD-S 1.6, learned from r²SCAN without spin), with D3(BJ) added. From 48 choices of reacting atoms it relaxed 194 poses with the bonds half made, tried to climb from 20 of them to saddles, and drove the bonds from 20 other starts, and found 20 paths, repeats included. The choices were of these sorts: B goes to a bridging F of the same Li atom; B goes to a bridging F that isn't bonded to that Li atom. 2 of the lowest paths were then tried in DFT. The record gives one that runs downhill from the gas if there is one, and otherwise the lowest, preferring those without side reactions. A lower path, or another reaction altogether, may exist. Any barrier between the gas and the path's start wasn't searched for in DFT. Where a path's products lie above its saddle, it was ranked mostly by their energy in the potential.", "warnings": "The optimiser's points go through the program's interface for dynamics, which can warn of a trajectory's energy whenever the search jumps to an unrelated structure. A real change of electronic state at a given structure shows against its single point, and is then listed as a doubt."}, "known_errors": ["This sort missed our check against the temperatures at which chlorosilanes begin to exchange Cl for F on fluoride powders, which tests only an order. Over 14 cases, the path's highest point over the free reagent in r²SCAN+rVV10 put 16 of 22 like pairs (73%) in the measured order, where the mark was 75% and chance gives 50%. No other reagent or sort of surface was tested. Si(CH₃)₄, which doesn't react, lay above SiCl₄ on 5 of the 5 fluorides that have both values, where the mark was 5 of 6. No single step's measured barrier was found.", "A search with twice the effort and another seed led DFT to a highest saddle or a product over 0.1 eV lower in 8 of 28 repeated cases (by up to 1.19 eV), and to another sort of outcome in 3. On bare oxides alone, it found a lower one in 4 of 7. A finer k-mesh changed 14 cases' energies by 0.003 eV on average (0.4% of their mean size), and by at most 0.01.", "Molecules and crystals passed our check of the changes between like cases, against measured or tabulated enthalpies, which include the vibrations that these energies lack. r²SCAN+rVV10's mean errors, with their shares of the enthalpies' mean size, were 0.17 eV (5%) for 19 sublimations of halides, 0.10 eV (9%) for 13 gaseous dimers and adducts, 0.31 eV (33%) for 9 gas reactions that each exchange two to four F for Cl (half of it from InF₃ alone) and 0.33 eV (35%) for 4 reactions that form gaseous acetylacetonates. In the first two groups its values mostly lie above the enthalpies. On r²SCAN+rVV10's structures the four shares were 4, 8, 50 and 52% in HSE06-D3(BJ); 11, 10, 39 and 46% in rev-vdW-DF2; 43, 42, 41 and 53% in RPBE; 4, 5, 35 and 24% in ωB97M-V.", "Energies are electronic ones, extrapolated to no smearing, with no zero-point, thermal or entropy terms and no spin–orbit coupling. They hold for this slab and coverage, and the slab's size wasn't varied for this case.", "No deeper bound state was searched for in this case."], "doubts": ["Some of these results are doubtful; see the notes after them."], "reacting_bonds": {"site_and_mechanism": "B goes to a bridging F that isn't bonded to that Li atom", "bonds_to_form": ["C160–Li52", "B151–F127"], "bonds_to_break": ["B151–C160"]}, "outcome": "No saddle was found, and the barrier is unknown. The atoms were dragged into the product's bonding, and fell out of it when they were let go. The path ends -0.69 eV from the products apart, with a force of 2.6 eV/Å, so it may rise well above them.", "values": [{"quantity": "barrier", "definition": "No saddle was found, in r²SCAN+rVV10. The other methods didn't test that.", "eV": null}, {"quantity": "adsorption energy", "definition": "The energy of the path's start less that of the reactants apart. It's negative where the gas binds, before it reacts. Only places near the reacting sites were searched.", "eV": {"r²SCAN+rVV10": -0.44, "HSE06-D3(BJ)": -0.56, "rev-vdW-DF2": -0.31, "RPBE": 0.35, "ωB97M-V": -0.41}, "agreement": "The slab's 4 methods with dispersion agree on the sign, and span 0.25 eV, or 57% of r²SCAN+rVV10's value. RPBE, without dispersion, has the opposite sign to r²SCAN+rVV10."}, {"quantity": "reaction energy", "definition": "The energy of the products apart less that of the reactants apart. It's negative where the step releases energy. The surface after was relaxed from this path's end, and may not be in its lowest form.", "eV": {"r²SCAN+rVV10": 2.01, "HSE06-D3(BJ)": 1.91, "rev-vdW-DF2": 2.0, "RPBE": 2.03, "ωB97M-V": 1.96}, "agreement": "The slab's 4 methods with dispersion agree on the sign, and span 0.10 eV, or 5% of r²SCAN+rVV10's value. RPBE, without dispersion, has the same sign as r²SCAN+rVV10."}], "notes": ["Once the gas had left, the ligand moved to another atom, from Li52 to Li47, Li49, Li58 and Li61."], "states": {"about": "All of these are r²SCAN+rVV10's, unless a key names another method. An atom's number is its place in the cell, and a bonded neighbour is any atom within about 1.3 times the sum of the covalent radii, which at a saddle can be a mere contact. Energies count from the surface before the step, with any arriving gas far away. Stiff vibrations are the harmonic ones above 1300 cm⁻¹, of the atoms around the reacting bonds alone. A slab's gap and edges are those of the whole thin slab at its k-points, surface states and underside included, so they aren't the material's own. Where a molecule has no bound empty level, its LUMO is a state of its box. The dipole is the whole cell's, and is positive where its positive end is on top.", "in_order": [{"state": "the surface before the step", "is": "a minimum", "bonded_neighbours_Å": {"Li52": "F110 1.95, F129 1.99, F124 1.99, F122 1.99, F123 1.99", "F127": "Li58 1.98, Li49 1.99, Li61 1.99, Li47 1.99, Li59 2.00"}, "bader_charges_e": {"Li52": 0.92, "F127": -0.91}, "gap_eV": {"r²SCAN+rVV10": 7.77, "HSE06-D3(BJ)": 8.75}, "band_edges_from_the_vacuum_eV": {"r²SCAN+rVV10": {"highest_filled": -8.18, "lowest_empty": -0.41}, "HSE06-D3(BJ)": {"highest_filled": -9.27, "lowest_empty": -0.53}}, "dipole_e_Å": -0.02}, {"state": "the arriving gas", "is": "a molecule of BC₃H₉", "lengths_Å": {"B151–C160": 1.57}, "stiff_vibrations_per_cm": [1314, 1444, 1467, 3000, 3059, 3099], "bonded_neighbours_Å": {"B151": "C160 1.57, C152 1.57, C156 1.57", "C160": "H161 1.09, H163 1.09, H162 1.10, B151 1.57"}, "bader_charges_e": {"B151": 2.08, "C160": -0.67}, "homo_lumo_gap_eV": {"r²SCAN+rVV10": 6.66, "HSE06-D3(BJ)": 7.56}}, {"state": "the path's start", "is": "a minimum", "energy_eV": -0.44, "lengths_Å": {"C160–Li52": 4.0, "B151–F127": 2.58, "B151–C160": 1.57}, "stiff_vibrations_per_cm": [1315, 1449, 1485, 2995, 3055, 3098], "bonded_neighbours_Å": {"Li52": "F110 1.95, F124 1.98, F123 1.99, F129 1.99, F122 1.99", "F127": "Li47 2.00, Li58 2.00, Li49 2.01, Li61 2.01, Li59 2.05", "B151": "C152 1.57, C160 1.57, C156 1.57", "C160": "H163 1.09, H161 1.09, H162 1.10, B151 1.57"}, "bader_charges_e": {"Li52": 0.92, "F127": -0.9, "B151": 2.08, "C160": -0.69, "sum over the atoms from the gas": -0.02}, "gap_eV": {"r²SCAN+rVV10": 6.8, "HSE06-D3(BJ)": 7.42}, "dipole_e_Å": 0.03}, {"state": "the path's end", "is": "no minimum, but the point to which the atoms were dragged", "energy_eV": 1.32, "lengths_Å": {"C160–Li52": 2.35, "B151–F127": 1.55, "B151–C160": 2.12}, "other_bonds_since_the_reactants": "Li52–H161, Li52–H163 and Li58–C160 formed, and Li52–F110 and Li59–F127 parted"}, {"state": "the surface after the step", "is": "a minimum", "lengths_Å": {"C160–Li52": 4.58}, "stiff_vibrations_per_cm": [1445, 1520, 2916, 2956, 2968], "bonded_neighbours_Å": {"Li52": "F110 1.96, F129 1.96, F124 1.97, F123 1.99, F122 2.00", "C160": "H161 1.10, H163 1.11, H162 1.11, Li58 2.31, Li61 2.32, Li49 2.34, Li47 2.34"}, "bader_charges_e": {"Li52": 0.92, "C160": -0.63}, "gap_eV": {"r²SCAN+rVV10": 4.59, "HSE06-D3(BJ)": 5.07}, "band_edges_from_the_vacuum_eV": {"r²SCAN+rVV10": {"highest_filled": -5.26, "lowest_empty": -0.67}, "HSE06-D3(BJ)": {"highest_filled": -5.85, "lowest_empty": -0.78}}, "dipole_e_Å": -0.19, "other_bonds_since_the_reactants": "Li47–C160, Li49–C160, Li58–C160, Li58–H161, Li61–C160 and Li61–H163 formed"}, {"state": "the leaving gas", "is": "a molecule of BC₂H₆F", "lengths_Å": {"B151–F127": 1.34}, "stiff_vibrations_per_cm": [1310], "bonded_neighbours_Å": {"F127": "B151 1.34", "B151": "F127 1.34, C156 1.56, C152 1.56"}, "bader_charges_e": {"F127": -0.85, "B151": 2.22}, "homo_lumo_gap_eV": {"r²SCAN+rVV10": 6.98, "HSE06-D3(BJ)": 7.8}}]}, "structures": {"about": "Positions in Å of the reacting groups and the atoms that hold them, with the vacuum along +z. The minima and saddles are r²SCAN+rVV10's. The slab is periodic in its plane, so two bonded atoms may be printed a cell apart.", "the path's start": "Li47 4.43 11.26 13.96; Li49 1.69 10.57 13.94; Li52 5.79 5.79 13.93; Li58 5.13 8.51 13.96; Li59 3.41 9.54 12.00; Li61 2.38 7.83 13.94; F110 5.79 5.79 11.98; F122 6.82 7.49 13.98; F123 4.77 4.09 13.99; F124 7.50 4.77 13.99; F127 3.41 9.54 14.05; F129 4.08 6.80 13.97; B151 3.66 9.60 16.62; C152 2.16 9.21 16.85; H153 1.88 8.21 16.49; H154 2.01 9.18 17.93; H155 1.43 9.93 16.47; C156 4.08 11.12 16.70; H157 4.20 11.34 17.77; H158 5.06 11.34 16.26; H159 3.34 11.82 16.32; C160 4.78 8.50 16.68; H161 5.74 8.80 16.26; H162 4.97 8.32 17.75; H163 4.48 7.53 16.27", "the surface after the step": "Li47 4.46 11.28 13.98; Li49 7.12 0.36 13.99; Li52 5.79 5.78 13.93; Li58 5.14 8.49 13.97; Li59 3.41 9.54 11.91; Li61 2.38 7.79 13.97; F110 5.79 5.79 11.97; F122 6.82 7.50 13.99; F123 4.77 4.08 13.98; F124 7.49 4.78 13.98; F129 4.09 6.77 13.96; C160 3.42 9.52 15.11; H161 4.31 9.17 15.67; H162 3.27 10.52 15.56; H163 2.62 8.95 15.62"}, "notes_on_the_results": {"doubts": ["Another proposed path, which might be lower, came to nothing in DFT. The path has a hump, at which no saddle was found."]}, "run_times": ["search for a molecule's low forms with the learned potential OrbMol-v2, 2 runs (10 to 13 atoms): 18 to 21 s each on 8 vCPUs (AMD EPYC).", "search for the step's paths with the learned potential PET-MAD and D3(BJ) (163 atoms): 3,739 s on 16 vCPUs (Intel Xeon).", "r²SCAN+rVV10 relaxation, with the learned potential PET-MAD choosing the steps, 6 runs (150 to 163 atoms): 24 to 303 s each on 16 vCPUs (AMD EPYC, Intel Xeon).", "r²SCAN+rVV10 single point, with a search for lower electronic states, 8 runs (150 to 163 atoms): 33 to 157 s each on 16 vCPUs (AMD EPYC, AMD EPYC 9755, Intel Xeon, Intel Xeon 6975P-C).", "r²SCAN+rVV10 relaxation of a molecule in the DFT code, with the learned potential PET-MAD choosing the steps, 3 runs (10 to 13 atoms): 49 to 85 s each on 8 vCPUs (AMD EPYC, Intel Xeon).", "r²SCAN+rVV10 single point of a molecule in the DFT code, with a search for lower electronic states, 5 runs (10 to 13 atoms): 42 to 61 s each on 8 vCPUs (AMD EPYC, Intel Xeon).", "r²SCAN+rVV10 search for saddles and their ends in the DFT code, with the learned potential PET-MAD choosing the steps (163 atoms): 7,877 s on 16 vCPUs (Intel Xeon).", "rev-vdW-DF2 single point of a molecule in the DFT code, with a search for lower electronic states, 4 runs (10 to 13 atoms): 17 to 44 s each on 8 vCPUs (AMD EPYC).", "RPBE single point of a molecule in the DFT code, with a search for lower electronic states, 4 runs (10 to 13 atoms): 9 to 26 s each on 8 vCPUs (AMD EPYC).", "HSE06-D3(BJ) single point of a molecule in the DFT code, with a search for lower electronic states, 4 runs (10 to 13 atoms): 22 to 54 s each on 8 vCPUs (AMD EPYC).", "ωB97M-V single point of a molecule in the DFT code, with a search for lower electronic states, 2 runs (10 to 13 atoms): 58 to 90 s each on 8 vCPUs (AMD EPYC).", "rev-vdW-DF2 single point, with a search for lower electronic states, 3 runs (150 to 153 atoms): 28 to 48 s each on 16 vCPUs (AMD EPYC).", "RPBE single point, with a search for lower electronic states, 3 runs (150 to 153 atoms): 17 to 47 s each on 16 vCPUs (AMD EPYC, Intel Xeon 6975P-C).", "HSE06-D3(BJ) single point, with a search for lower electronic states (150 atoms): 15 s on one H100.", "ωB97M-V single point, with a search for lower electronic states (150 atoms): 19 s on one H100.", "rev-vdW-DF2 single points on 2 structures in the DFT code, with a search for lower electronic states (163 atoms): 112 s on 16 vCPUs (Intel Xeon 6975P-C).", "RPBE single points on 2 structures in the DFT code, with a search for lower electronic states (163 atoms): 59 s on 16 vCPUs (AMD EPYC).", "HSE06-D3(BJ) single points on 2 structures in the DFT code, with a search for lower electronic states (163 atoms): 33 s on one H100.", "ωB97M-V single points on 2 structures in the DFT code, with a search for lower electronic states (163 atoms): 53 s on one H100.", "r²SCAN+rVV10 force constants by finite differences in the DFT code, 3 runs (150 to 163 atoms): 751 to 910 s each on 16 vCPUs (AMD EPYC, Intel Xeon).", "r²SCAN+rVV10 force constants by finite differences in the DFT code, 2 runs (10 to 13 atoms): 81 to 312 s each on 8 vCPUs (AMD EPYC, AMD EPYC 9755).", "HSE06-D3(BJ) single point, with a search for lower electronic states (150 atoms): 21 s on one H200.", "ωB97M-V single point, with a search for lower electronic states (150 atoms): 25 s on one H200.", "search for low forms with the learned potential PET-MAD and D3(BJ) (153 atoms): 1,147 s on 16 vCPUs (Intel Xeon).", "HSE06-D3(BJ) single point, with a search for lower electronic states (153 atoms): 600 s on 16 vCPUs (Intel Xeon).", "ωB97M-V single point, with a search for lower electronic states (153 atoms): 448 s on 16 vCPUs (AMD EPYC).", "r²SCAN+rVV10 relaxation of a molecule in the DFT code, with the learned potential OrbMol-v2 choosing the steps, 2 runs (10 to 13 atoms): 19 to 30 s each on 16 vCPUs (AMD EPYC).", "a run of the DFT code that needed more memory, 2 runs (10 to 13 atoms): 47 to 98 s each on 8 vCPUs (AMD EPYC).", "ωB97M-V single point of a molecule in the DFT code, with a search for lower electronic states, 2 runs (10 to 13 atoms): 16 to 26 s each on one H200."]}